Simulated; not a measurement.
{"formula": "K2AgRhCl6", "space_group": "P-3m1", "property": "band gap", "method": {"name": "HSE06, without phonons or spin–orbit coupling, but for the values that name the coupling", "program": "dft", "known_error": "In our tests on 13 compounds of Ru, Rh or Os without moments, to which it gave under 2.3 eV, HSE06's gap was always wider than the measured one, by 0.35 eV on average."}, "notes": ["If this gap lies between the filled and the empty d levels of Rh, excitations within that shell can absorb light far below it."], "structure": {"cell": {"a": 6.8, "c": 6.552}, "sites": [["K", "2d", "1/3", "2/3", 0.3185], ["Ag", "1a", 0, 0, 0], ["Rh", "1b", 0, 0, 0.5], ["Cl", "6i", 0.1634, 0.8366, 0.7081]], "relaxed_in": "r²SCAN+rVV10", "starting_structure": "a calculated one, made by putting other elements into a structure from the Materials Project or the Crystallography Open Database and relaxing it with the learned potential PET-OMat"}, "values": {"band_gap_eV": 2.83, "gap_type": "indirect", "valence_top_at": "M", "conduction_bottom_at": "L", "least_direct_gap_eV": 2.92, "least_direct_gap_at": "M", "band_gap_with_spin_orbit_eV": 2.82}, "ground_state": {"method": "r²SCAN+rVV10", "program": "dft", "energy_above_hull_meV_per_atom": 29, "band_gap_eV": 1.58, "magnetic_order": "none"}, "notes_on_the_results": {"notes": ["The gap with spin–orbit coupling is HSE06's, less the 0.01 eV that the coupling takes from the gap in r²SCAN on this structure."]}, "run_times": {"this_property": ["HSE06 single point (10 atoms, 48 k-points): 37 s on 16 vCPUs (AMD EPYC).", "r²SCAN single point, 2 runs (10 atoms): 7 s (48 k-points) and 11 s (180 k-points) on 4 vCPUs (AMD EPYC).", "r²SCAN single point with band energies, 3 runs (10 atoms, 48 k-points): from 7 s (bands at 11 k-points) to 12 s (bands at 39 k-points) on 4 vCPUs (AMD EPYC), summing to 27 s.", "r²SCAN+SOC single point with band energies (10 atoms, 48 k-points, with a search for the band edges over many further k-points): 9 s on 16 vCPUs (AMD EPYC).", "Together these used 15 vCPU-minutes.", "Of these, the runs added for a study of the band edges with spin–orbit coupling (methods run: r²SCAN, r²SCAN+SOC) used 5.4 vCPU-minutes.", "A calculation may also rest on runs that weren't added for it."]}}